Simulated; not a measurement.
{"formula": "Fe", "space_group": "P6_3/mmc", "property": "magnetocrystalline anisotropy and orbital moments", "method": {"name": "r²SCAN with spin–orbit coupling, in the projected form, by second variation, summed by tetrahedra", "program": "dft", "known_error": "On 20 ferromagnetic metals in our tests, given their measured structures and orders, it had the measured easy direction for 16 and the anisotropy constant within a factor of two for 10, but another order can reverse its sign. r²SCAN has no unique form for spins that can tilt. On 60 random magnets with small cells, in the DFT code but with smearing, older PAW data and coarser k-meshes, the spin–orbit part in its multicollinear form, which we trust less, differed from the projected form's by a median of 21%, and had the other sign for 6. In the projected form, second variation came within 10% of self-consistent runs for 56 of the 58 of those that had both."}, "notes": ["The anisotropy is for 0 K, and includes the dipolar energy. We haven't tested the orbital moments against measurements.", "The remaining notes are on the crystal's structure and ground state.", "r²SCAN can give a metal moments that are too large, or that the real one lacks, and can choose the wrong order."], "caution": "The crystal's structure or ground state is in some doubt; see the notes after the results.", "values": {"anisotropy_constant_MJ_per_m3": -1.74, "anisotropy_energy_meV_per_magnetic_atom": -0.13, "easy_plane_at_right_angles_to": "c", "direction_is_clear_of_the_k_point_error": true, "field_that_turns_it_out_of_the_plane_T": 1.7, "spin_magnetisation_T": 2.62, "orbital_moments_μB": {"spins along c": {"Fe": 0.048}, "spins along a": {"Fe": 0.054}}}, "measured": ["Measured on Fe (α, Im-3m): magnetic anisotropy constant 0.047 MJ/m³ (298 K).", "Measured on Fe (cubic): magnetic anisotropy constant 0.0481 MJ/m³ (298 K).", "Measured on Fe (bcc, Im-3m): magnetic anisotropy constant 0.046 MJ/m³ (single crystal, K1).", "Measured on Fe (Im-3m): saturation magnetisation 2.15 T (0.01% C).", "Measured on Fe (bcc, Im-3m): saturation magnetisation 2.16 T (293 K).", "Measured on Fe (bcc, Im-3m): saturation magnetisation 2.14 T (0 K)."], "structure": {"cell": {"a": 2.531, "c": 4.39}, "sites": [["Fe", "2c", "1/3", "2/3", 0.25]], "relaxed_in": "r²SCAN", "starting_structure": "a calculated one from the Materials Project"}, "ground_state": {"method": "r²SCAN", "program": "dft", "energy_above_hull_meV_per_atom": 168, "magnetic_order": "ferromagnetic"}, "notes_on_the_results": {"notes": ["Spin–orbit coupling is added to the collinear state by second variation. In r²SCAN the spin moments within atomic spheres are Fe 2.85 μB.", "The spins lie in the plane at right angles to c. Along c they cost 0.132 meV per magnetic atom more, so K = −1.74 MJ/m³, to within about 0.07 from the k-points and how they are summed.", "In meV per magnetic atom, the energy along a less that along c is made of −0.116 from spin–orbit coupling in second variation with smearing, −0.009 from removing the smearing and −0.007 from the dipolar fields between the atoms (without a sample's shape). Half the change in each element's spin–orbit energy is Fe −0.114. That would add up to the first part if second order were exact.", "Orbital moments are means over a site's atoms, projected on orthogonalised (Löwdin) atomic orbitals, in second variation, and positive where parallel to the atom's spin.", "As a magnet it has no easy axis, and so no magnetic hardness.", "The dipolar part is summed over the spin density of the run without spin–orbit coupling. It leaves out each atom's field on itself, taking an atom to be all the points that lie nearest to it.", "In its projected form, r²SCAN sees the spin density only along the direction that is being tested, so a tilt of the spins away from that direction has no exchange field.", "The finest k-mesh has 16,200 points. The directions' energies are summed on it by tetrahedra, which have no smearing but converge more slowly with the k-mesh. The density, the spin and orbital moments and the elements' shares have a Gaussian smearing of 0.1 eV. The PAW data and the cutoff, of 561 eV, are the defaults of the DFT code.", "The remaining notes are on the crystal's structure and ground state.", "Another structure of this formula, a measured one (COD 9006587) in space group Im-3m, lies 168 meV per atom below the crystal."]}, "run_times": {"this_property": ["r²SCAN single point (2 atoms, 2,025 k-points, spin-polarised): 4 s on 4 vCPUs (Intel Xeon).", "NumPy and SciPy, dipolar sum over the spin density: 1 s on 4 vCPUs (Intel Xeon).", "r²SCAN single point with force-theorem magnetic anisotropy, continued from the converged state (2 atoms, 2,025 k-points, 16,200-point k-mesh for the non-self-consistent bands, spin-polarised): 30 s on 4 vCPUs (Intel Xeon).", "Together these used 2.3 vCPU-minutes."]}}